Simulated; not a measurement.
{"formula": "Y2NiIr3P4", "space_group": "P-4m2", "property": "Mössbauer parameters", "of": {"nucleus": "193Ir"}, "method": {"name": "r²SCAN", "program": "dft", "known_error": "These runs use's own PAW data, which differ from the ground state's."}, "notes": ["Spin–orbit coupling is left out, which can move the gradients at and beside Ir. In our tests it moved some heavy elements' by next to nothing, and Bi's in Bi₂Se₃ by over half."], "structure": {"cell": {"a": 4.116, "c": 9.345}, "sites": [["Y", "2g", 0, 0.5, 0.2539], ["Ni", "1a", 0, 0, 0], ["Ir", "1b", 0.5, 0.5, 0], ["Ir", "2g", 0, 0.5, 0.6154], ["P", "1c", 0.5, 0.5, 0.5], ["P", "1d", 0, 0, 0.5], ["P", "2g", 0, 0.5, 0.8674]], "relaxed_in": "r²SCAN", "starting_structure": "a calculated one from the Alexandria database"}, "values": {"sites": {"Ir1": {"isomer_shift_mm_per_s": -0.39, "quadrupole_splitting_mm_per_s": -3.25, "Vzz_1e21_V_per_m2": -21.1, "asymmetry": 0, "Vzz_axis": "along c"}, "Ir2": {"isomer_shift_mm_per_s": 0.85, "quadrupole_splitting_mm_per_s": -0.78, "Vzz_1e21_V_per_m2": -4.93, "asymmetry": 0.36, "Vzz_axis": "along c (towards a neighbouring P)"}}, "mean_isomer_shift_mm_per_s": 0.44}, "ground_state": {"method": "r²SCAN", "program": "dft", "energy_above_hull_meV_per_atom": 86, "magnetic_order": "none"}, "notes_on_the_results": {"notes": ["The parameters are for atoms at rest. Velocities are for the γ ray of 73 keV. The splitting has the sign of eQVzz, for the ground level's tabulated quadrupole moment Q of +751 mb (Stone, IAEA, INDC(NDS)-0833, 2021). A site's number counts its element's sites in the structure's order.", "By Löwdin's projections in the DFT code, Ir1's d orbitals hold 8.12 electrons, and dxy + dx²−y² − (dxz + dyz)/2 − dz² is −0.16, with z along the axis of Vzz; Ir2's d orbitals hold 8.05 electrons, and dxy + dx²−y² − (dxz + dyz)/2 − dz² is −0.11, with z along the axis of Vzz. These counts move charge from anions to cations, so they compare only between sites with like neighbours, and to about 0.03 electron. A positive imbalance makes Vzz more positive, but uneven p orbitals, which aren't counted, often outweigh it.", "The isomer shift is against Ir metal, from the density at the nucleus by a straight line that is fitted to the measured shifts of 7 sites. So few sites make the known error itself unsure, and five of them are complex ions, which we calculated in salts of our own choice."]}, "run_times": {"this_property": ["r²SCAN single point with electric field gradients (10 atoms, 2,352 k-points): 2.7 min on 4 vCPUs (Intel Xeon).", "r²SCAN single point with electric field gradients on a coarser k-mesh as a check (10 atoms, 1,210 k-points): 3.7 min on 4 vCPUs (Intel Xeon).", "r²SCAN single point (10 atoms, 576 k-points): 31 s on 4 vCPUs (AMD EPYC).", "Together these used 28 vCPU-minutes."]}}